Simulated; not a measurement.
{"formula": "RaTiF6", "space_group": "R-3m", "property": "spin–orbit splittings at the band edges", "method": {"name": "r²SCAN with spin–orbit coupling", "program": "dft", "known_error": "In our tests on 11 semiconductors with no atom heavier than tellurium, r²SCAN's split-off energies were typically 5% under the measured ones (in Carrier and Wei, arXiv:cond-mat/0403409), while its gaps are usually too narrow, and its spin splittings have had only one test against measurement (Sakano et al., arXiv:1205.3005)."}, "notes": ["The bands, and so the gap, were made self-consistent with spin–orbit coupling, with no atom moved.", "The crystal has an inversion, which with time reversal keeps every level twofold, so no band's spins are split.", "Coordinates of k are in the reciprocal axes of the conventional cell.", "The remaining notes are on the crystal's structure and ground state.", "Rough estimates, from structures that learned potentials relaxed, put some other structures of this formula higher, and DFT didn't calculate them.", "Nearly all the compounds of Ra from which the hull is built are copies of like elements' compounds, so a missing competing phase is likelier than usual.", "The gap of a halide in r²SCAN is typically 25 to 35% too narrow, by our tests."], "values": {"r²SCAN_gap_without_the_coupling_eV": 5.13, "r²SCAN_gap_with_the_coupling_eV": 5.13, "valence_top_at": "Γ", "conduction_bottom_at": "zone-boundary point k = (0.5, 0.5, 0)", "valence_spin_splitting_meV": 0, "valence_spin_splitting_coefficient_α_eV_Å": 0, "conduction_spin_splitting_meV": 0, "conduction_spin_splitting_coefficient_α_eV_Å": 0}, "structure": {"cell": {"a": 7.537, "c": 7.375}, "sites": [["Ra", "3a", 0, 0, 0], ["Ti", "3b", 0, 0, 0.5], ["F", "18h", 0.1146, 0.8854, 0.6526]], "relaxed_in": "r²SCAN", "starting_structure": "a guess, made by putting other elements into another crystal's structure, with its cell estimated from like compounds, by learned potentials and a fit to DFT's volumes"}, "ground_state": {"method": "r²SCAN", "program": "dft", "energy_above_hull_meV_per_atom": 0, "magnetic_order": "none"}, "notes_on_the_results": {"notes": ["Without the coupling, the conduction edge at the zone-boundary point k = (0.5, 0.5, 0) has three levels within 169 meV. With it, the second pair of levels there lies 103 meV higher than the first, and the third 174 meV higher. The closest fit to one threefold level has a split-off energy of 36 meV. That doesn't count as a value, since unrelated levels can fit so small an energy by chance.", "Without the coupling, the valence edge isn't a threefold level that lies clear of the other bands, so it gets no split-off energy."]}, "run_times": {"this_property": ["r²SCAN+SOC single point with band energies (8 atoms, 108 k-points, with a search for the band edges over many further k-points): 28 s on 16 vCPUs (Intel Xeon)."]}}